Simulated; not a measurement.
{"film": "amorphous In–Ga–Zn oxide (In:Ga:Zn = 3:1:1)", "defect": "one added H", "method": "Plane-wave PAW DFT in VASP 6.6.1, with the potentials In_d, Ga_d_GW, Zn, O and H, at 450 eV, in a periodic amorphous cell of about 72 metal atoms, made self-consistent at the one k-point (¼, ¼, ¼). Each run begins with a rough one in PBEsol, which in a charged cell gives a BRMIX warning, as it starts from neutral atoms. Every run is a single point at a structure that r²SCAN relaxed in our DFT code, in a cell that a learned potential had quenched. A defect's structure is a minimum from a search about one site. It needn't be the lowest there, nor its charge the stable one. The cell has one defect for about 100 O, and a uniform background cancels any charge. Its O are matched to the perfect film's by the least movement, which also names any vacant site, and a distance from the defect is from the nearest of that site and its H. The O K edge is the absorption of X-rays by one O's 1s electron, in the dipole approximation, as the mean of three polarisations. The cell is made self-consistent, without spin, with a whole 1s electron or half of one taken from that O and from the cell, in the meta-GGA r²SCAN or LAK. With that density held, the empty levels are found at four special k-points. A line's energy is its level, plus the cost in total energy of the whole hole in the same functional, plus one constant for each method, which puts crystalline ZnO's highest peak at 537.6 eV, the median of seven published spectra, which span 1.1 eV. Lines are Gaussians, 1 eV wide at half height, and there are no vibrations or excitations of a second electron. Everything is for 528 to 548 eV. The edge is where the cross-section first reaches 0.25 Mb, the mean energy is weighted by it, and a peak is a maximum that stands out by 3% of the highest. An initial-state shift is the depth of r²SCAN's 1s level with no hole, less the mean in the perfect cell. For that, the levels of the half of the atoms that lie furthest from the defect are aligned with the perfect cell's. The O is the hydroxyl's, or at a vacancy the one within 4 Å whose level the vacancy changes most, up or down. It's compared with the O at the same site of the perfect film. A film's spectrum would be the mean over all its O. The initial-state shifts aren't corrected for the charged defect's periodic images or background. In, Ga and Zn count as bonded to O within 2.65, 2.35 and 2.5 Å, and to H within 2.45, 2.2 and 2.25, and H to O within 1.3.", "film's_making": "The film is modelled by 8 cubic, periodic and stoichiometric cells of 168 atoms, with no surface and no hydrogen of their own. A learned potential cooled each from a melt, at 10 K/ps from 1,900 to 700 K, at no pressure. r²SCAN relaxed the cells to zero pressure, though a cube keeps a shear stress of about 1 GPa, and aged them: it put a vacancy (neutral, and +2) or a proton at each O, or a hydride beside each metal atom, relaxed, undid that and relaxed again, and kept any form that was over 0.04 eV lower with no O–O or metal–metal bond. A wider search can still find lower ones. A sputtered or ALD film isn't made so, and its structure may differ.", "known_errors": "At three sites in r²SCAN with a whole hole, a 3×3×3 mesh in place of the four k-points changed the cross-section by 1% on average, and moved the edge and peaks by at most 0.1 eV, though a faint peak can come or go. No larger cell was tried, and no second code has repeated a spectrum.", "lab_check": "Six measured peaks of crystalline β-Ga₂O₃, In₂O₃ and Mg(OH)₂ were compared with our nearest ones. On the scale that we had fixed beforehand, from the highest peaks of ZnO and MgO, r²SCAN's with a whole hole were 1.0 eV off on average, or 30% of the peaks' spacing, which misses our bar of 15%. That matched different peaks of MgO, so after seeing the spectra we set the scale here on ZnO alone. On it the miss is 0.5 eV (15%) with a whole hole in either functional, which is no fresh test. Half a hole does as well on the oxides, but gives no separate first peak in the hydroxide. The heights weren't checked, and we found no measured spectrum of a film like these or of a defect.", "series": "O K edges: added H atoms in amorphous In–Ga–Zn oxide (In:Ga:Zn = 3:1:1)", "cell": {"name": "cell 1, site 95", "atoms_with_no_defect": "In42 Ga14 Zn14 O98", "side_Å": 13.01, "film's_density_g/cm³": 6.27}, "charge": "+1", "hydrogen_is": "a hydroxyl", "atoms_within_4_Å_of_the_defect_or_described_below,_by_their_numbers_in_this_cell,_xyz_in_Å": "H 168: 0.00 0.00 0.00; O 133: 0.10 -0.91 -0.33; O 145: -1.46 1.55 0.60; Ga 53: -1.48 -1.25 -1.41; Zn 60: 1.82 -1.57 -1.24; Zn 64: -1.55 0.37 2.27; O 95: 1.66 -0.28 2.29; O 143: 1.55 2.34 0.49; Zn 69: 2.56 0.76 1.01; Ga 42: -0.15 2.68 1.25; O 118: -1.46 0.16 -2.62; O 144: -1.19 -1.48 2.37; In 3: 0.94 -2.13 2.04; O 115: 3.19 -0.68 -0.21; O 72: -3.03 -1.25 -0.41; O 89: -0.36 1.74 3.02; O 84: -0.90 -2.89 -1.96; In 39: 1.56 3.15 -1.50; O 120: 1.71 -1.37 -3.16", "about_this_form": ["A wider search in r²SCAN has since found a lower form at this site and charge."], "O": "atom 133", "is": "a hydroxyl's O", "neighbours_(and_how_many_O_each_metal_has)": "Ga at 1.94 Å (4 O), Zn at 2.06 Å (4 O); H at 0.972 Å", "from_the_defect_Å": 0.97, "in_the_perfect_film": "Ga at 1.91 Å (4 O), Zn at 2.01 Å (4 O), Zn at 2.02 Å (4 O), In at 2.47 Å (6 O)", "moved_from_there_Å": 0.33, "initial-state_shift_in_r²SCAN_eV": 1.04, "of_which_the_change_from_the_perfect_film_eV": 1.03, "absorption_in_the_perfect_film": {"cross-section_in_Mb_at_every_0.5_eV_from_528_eV": {"r²SCAN, whole hole": "0.00 0.00 0.00 0.00 0.00 0.01 0.04 0.09 0.20 0.40 0.70 0.98 1.05 1.06 0.96 0.94 0.97 0.91 0.82 0.78 0.66 0.56 0.52 0.52 0.52 0.54 0.49 0.41 0.39 0.41 0.42 0.40 0.37 0.36 0.35 0.31 0.28 0.27 0.28 0.29 0.32", "r²SCAN, half a hole": "0.00 0.00 0.00 0.00 0.01 0.04 0.07 0.13 0.23 0.38 0.60 0.83 1.00 1.00 0.99 1.04 1.11 1.13 1.13 1.04 0.86 0.75 0.70 0.66 0.68 0.67 0.60 0.54 0.52 0.53 0.53 0.50 0.48 0.46 0.40 0.34 0.32 0.33 0.32 0.33 0.37", "LAK, whole hole": "0.00 0.00 0.00 0.00 0.00 0.02 0.04 0.11 0.23 0.43 0.74 0.98 1.03 1.02 0.91 0.90 0.97 0.90 0.78 0.71 0.60 0.51 0.49 0.49 0.50 0.52 0.48 0.41 0.39 0.40 0.41 0.39 0.37 0.36 0.35 0.30 0.27 0.27 0.28 0.29 0.32"}, "peaks_in_eV_(and_Mb)": {"r²SCAN, whole hole": "534.3 (1.06), 536.0 (0.97), 543.0 (0.42)", "r²SCAN, half a hole": "536.8 (1.13)", "LAK, whole hole": "534.3 (1.04), 536.0 (0.97), 540.5 (0.52)"}, "edge_eV": {"r²SCAN, whole hole": 532.14, "r²SCAN, half a hole": 532.08, "LAK, whole hole": 532.05}, "mean_energy_eV": {"r²SCAN, whole hole": 538.3, "r²SCAN, half a hole": 538.59, "LAK, whole hole": 538.26}}, "absorption_with_the_defect": {"cross-section_in_Mb_at_every_0.5_eV_from_528_eV": {"r²SCAN, whole hole": "0.00 0.00 0.00 0.00 0.00 0.00 0.00 0.00 0.01 0.03 0.07 0.15 0.31 0.63 1.11 1.28 1.19 1.15 1.26 1.34 1.10 0.86 0.76 0.72 0.70 0.64 0.52 0.48 0.52 0.56 0.49 0.44 0.40 0.36 0.35 0.33 0.33 0.35 0.34 0.31 0.31", "r²SCAN, half a hole": "0.00 0.00 0.00 0.00 0.00 0.00 0.00 0.00 0.02 0.04 0.07 0.13 0.22 0.39 0.61 0.77 0.85 0.86 1.04 1.32 1.41 1.25 1.11 1.04 1.01 0.89 0.72 0.68 0.75 0.72 0.69 0.65 0.53 0.46 0.43 0.42 0.44 0.43 0.39 0.36 0.35", "LAK, whole hole": "0.00 0.00 0.00 0.00 0.00 0.00 0.00 0.00 0.01 0.03 0.08 0.17 0.33 0.66 1.14 1.30 1.17 1.13 1.20 1.29 1.10 0.84 0.71 0.68 0.66 0.61 0.51 0.46 0.48 0.54 0.51 0.45 0.40 0.35 0.34 0.33 0.33 0.34 0.33 0.31 0.30"}, "peaks_in_eV_(and_Mb)": {"r²SCAN, whole hole": "535.4 (1.28), 537.3 (1.35), 542.4 (0.56)", "r²SCAN, half a hole": "537.9 (1.42), 542.1 (0.75)", "LAK, whole hole": "535.4 (1.31), 537.4 (1.30), 542.6 (0.54)"}, "edge_eV": {"r²SCAN, whole hole": 533.86, "r²SCAN, half a hole": 534.1, "LAK, whole hole": 533.79}, "mean_energy_eV": {"r²SCAN, whole hole": 539.23, "r²SCAN, half a hole": 539.99, "LAK, whole hole": 539.19}}, "change_from_the_perfect_film_eV": {"edge": {"r²SCAN, whole hole": 1.72, "r²SCAN, half a hole": 2.02, "LAK, whole hole": 1.74}, "mean energy": {"r²SCAN, whole hole": 0.93, "r²SCAN, half a hole": 1.4, "LAK, whole hole": 0.93}}, "run_times": ["r²SCAN ground state, with core levels and field gradients, in VASP, 2 runs (168 to 169 atoms): 529 to 671 s each on 16 vCPUs (AMD EPYC, Intel Xeon).", "r²SCAN single point with a core hole, and its absorption at that density, in VASP, 2 runs (168 to 169 atoms): 2,046 to 3,043 s each on 16 vCPUs (AMD EPYC, Intel Xeon).", "r²SCAN single point with half a core hole, and its absorption at that density, in VASP, 2 runs (168 to 169 atoms): 1,903 to 2,122 s each on 16 vCPUs (Intel Xeon).", "LAK single point with a core hole, and its absorption at that density, in VASP, 2 runs (168 to 169 atoms): 1,583 to 1,647 s each on 16 vCPUs (AMD EPYC).", "LAK ground state, with core levels and field gradients, in VASP, 2 runs (168 to 169 atoms): 813 to 913 s each on 16 vCPUs (AMD EPYC, Intel Xeon)."]}